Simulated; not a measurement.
{"formula": "Li6WN4", "space_group": "P4_2/nmc", "property": "Seebeck coefficient against doping and temperature", "of": {"carriers": "electrons"}, "method": {"name": "Boltzmann equation at a constant relaxation time, on HSE06's bands with spin–orbit coupling", "program": "The DFT code and BoltzTraP2 26.3.1", "known_error": "In our only tests with gaps over 1 eV in r²SCAN, on three oxides and TiCoSb, whose gaps reach 2.2 eV, it fell short of all 14 measured coefficients, typically by a third. Our tests had bands that were fitted to HSE06's levels at fewer k-points."}, "notes": ["Each mass is that of one parabolic band with as many electrons and the same conductivity or Seebeck coefficient.", "The values without an axis are for grains of all orientations side by side.", "While one sign of carrier conducts, the coefficient depends on how the relaxation time changes with energy, and not on its length. The second set of values has scattering in proportion to the density of states, which in doped crystals missed measurements by more, nearly always falling short, and sometimes had the wrong sign.", "Doping only moves the Fermi level in the static crystal's bands, which is crude at 10²¹ per cm³. Phonon drag and polarons are left out, and whether the crystal can be so doped or so heated isn't calculated.", "The remaining notes are on the crystal's structure and ground state.", "The gap in r²SCAN is typically 20 to 30% too narrow, by our tests."], "caution": "Some of these results are doubtful; see the notes after them.", "values": {"net_doping_per_cm3": [1e+18, 1e+19, 1e+20, 1e+21], "seebeck_coefficient_microvolt_per_K": {"300 K": [-645, -448, -258, -113], "600 K": [-754, -556, -360, -177], "900 K": [-800, -602, -404, -211]}, "seebeck_coefficient_with_scattering_by_density_of_states_microvolt_per_K": {"300 K": [-572, -374, -184, -55], "600 K": [-682, -484, -290, -128], "900 K": [-745, -547, -351, -168]}, "seebeck_coefficient_by_axis_microvolt_per_K": {"a": {"300 K": [-647, -450, -260, -120], "600 K": [-761, -563, -367, -184], "900 K": [-807, -608, -410, -216]}, "c": {"300 K": [-641, -444, -253, -97], "600 K": [-736, -538, -341, -156], "900 K": [-782, -584, -386, -193]}}, "conductivity_over_relaxation_time_1e18_per_ohm_m_s": {"300 K": [0.015, 0.15, 1.5, 13], "600 K": [0.013, 0.13, 1.3, 12], "900 K": [0.012, 0.12, 1.2, 11]}, "conductivity_over_relaxation_time_by_axis_1e18_per_ohm_m_s": {"a": {"300 K": [0.016, 0.16, 1.6, 14], "600 K": [0.014, 0.14, 1.4, 14], "900 K": [0.013, 0.13, 1.3, 13]}, "c": {"300 K": [0.013, 0.13, 1.3, 11], "600 K": [0.011, 0.11, 1.0, 9.1], "900 K": [0.0086, 0.085, 0.85, 7.7]}}, "fermi_level_above_the_conduction_band_bottom_eV": {"300 K": [-0.12, -0.06, 0.0, 0.1], "600 K": [-0.32, -0.2, -0.08, 0.07], "900 K": [-0.53, -0.35, -0.17, 0.02]}, "conductivity_mass_in_electron_masses": {"300 K": [1.9, 1.9, 1.9, 2.1], "600 K": [2.1, 2.1, 2.2, 2.3], "900 K": [2.4, 2.4, 2.4, 2.6]}, "seebeck_mass_in_electron_masses": {"300 K": [3.2, 3.3, 3.4, 4.2], "600 K": [3.8, 3.8, 3.8, 3.9], "900 K": [3.6, 3.6, 3.6, 3.5]}, "highest_power_factor_over_relaxation_time_1e10_W_per_m_K2_s": {"300 K": 17, "600 K": 38, "900 K": 49}, "doping_at_that_power_factor_per_cm3": {"300 K": 1e+21, "600 K": 1e+21, "900 K": 1e+21}, "seebeck_coefficient_at_that_power_factor_microvolt_per_K": {"300 K": -115, "600 K": -177, "900 K": -211}, "gap_of_these_bands_eV": 4.29}, "structure": {"origin_choice": 2, "cell": {"a": 6.645, "c": 4.889}, "sites": [["Li", "4d", 0.25, 0.25, 0.1701], ["Li", "8f", 0.537, 0.463, 0.25], ["W", "2a", 0.75, 0.25, 0.75], ["N", "8g", 0.25, 0.5087, 0.4499]], "relaxed_in": "r²SCAN", "starting_structure": "a calculated one from the Materials Project"}, "ground_state": {"method": "r²SCAN", "program": "dft", "energy_above_hull_meV_per_atom": 0, "magnetic_order": "none"}, "notes_on_the_results": {"notes": ["HSE06's levels were calculated at every k-point. A rough fit to them, from r²SCAN's bands, served only to choose the first of those k-points.", "The bands have a gap of 4.29 eV, against a gap of 3.56 eV in r²SCAN with spin–orbit coupling.", "Within 0.3 eV of their bottom, the conduction bands have minima at a point near k = (0, 0, 0.26) (2 valleys), at a point near k = (0.27, 0.27, 0) (4 valleys, 0.08 eV higher), at M (one valley, 0.14 eV higher) and at a point near k = (0.13, 0.13, 0.1) (one valley, 0.28 eV higher). Here k is in the reciprocal axes of the conventional cell. Valleys with a barrier of under 15 meV between them count as one. Where two bands cross, the interpolation can make the crossing look like a valley.", "The sums count the calculated bands' states within 1.2 eV of the band edges, with BoltzTraP2's limit on the Fermi function's argument (fd._FD_XMAX) set to 60. For the second set, our script finds the mean squared velocity at each energy in bins of 0.005 meV, on up to eight randomly shifted k-meshes.", "BoltzTraP2 interpolated the bands from 104 k-points that symmetry leaves distinct, and misses further points near the edges by about 1 meV. As a check, the sums were repeated with those further points in the interpolation, with other random shifts. That changes the given tables of Seebeck coefficients and conductivities by 2% or less, with a coefficient's size taken as at least 86 μV/K and at most 500.", "The highest power factor is sought among the dopings of 10¹⁷ to 10²¹ per cm³ that give the coefficient the carriers' own sign, and leave the Fermi level within 0.5 eV of the gap. At 600 and 900 K it is still rising at one of those limits."]}, "run_times": {"this_property": ["r²SCAN+SOC single point with band energies, 5 runs (22 atoms, 48 k-points): from 6 s (bands at 7 k-points) to 34 s (bands at 106 k-points) on 16 vCPUs (Intel Xeon), summing to 74 s.", "Gaussian-process model of a hybrid's correction to the bands, 3 runs: 1 to 2 s each on 4 vCPUs (Intel Xeon), summing to 4 s.", "HSE06+SOC single point with band energies, 2 runs (22 atoms, 16 k-points, light settings): 1.7 min (bands at 22 k-points) and 2.2 min (bands at 17 k-points) on 16 vCPUs (Intel Xeon).", "HSE06+SOC single point with band energies, 2 runs (22 atoms, 16 k-points, light settings): 81 s (bands at 1 k-point) and 26 min (bands at 135 k-points) on 16 vCPUs (Intel Xeon).", "BoltzTraP2, band interpolation and Boltzmann transport, 2 runs (22 atoms, 14 bands): 29 s (104 irreducible k-points) and 30 s (136 irreducible k-points) on 4 vCPUs (AMD EPYC).", "BoltzTraP2, band interpolation and search for valleys (22 atoms, 14 bands, 104 irreducible k-points): 3 s on 4 vCPUs (AMD EPYC).", "Together these used 8.7 vCPU-hours."]}}